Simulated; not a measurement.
{"formula": "Sc4SnSbN", "space_group": "Cmcm", "property": "magnetic ground state among collinear orders", "method": {"name": "r²SCAN", "program": "dft", "known_error": "On metals with no moment on V to Ni or in an f shell in our tests, it told rightly whether a magnet has a net moment or is an antiferromagnet in 4 of 7, gave moments to 7 of 18 that have no magnetic order, and made weak magnets' moments several times too large. Its competing phases and elements may have used any of our builds. Put on one zero, their energies agreed within 0.13 meV per atom in nine of ten, but about one magnetic run in fifty ended in another state."}, "notes": ["The moments are spins alone, and a site's is that within a sphere whose radius is about 0.4 of its atom's shortest bond.", "A label such as Sc1 counts that element's sites, in the structure's order.", "The values with spin–orbit coupling rest on a further run, with no atom moved and the spins started along c. All the others leave it out.", "The polarisation is averaged over about 0.1 eV."], "caution": "Some of these results are doubtful; see the notes after them.", "structure": {"cell": {"a": 6.152, "b": 15, "c": 6.153}, "sites": [["Sc", "4c", 0, 0.0939, 0.25], ["Sc", "4c", 0, 0.4065, 0.25], ["Sc", "8d", 0.25, 0.25, 0], ["Sn", "4c", 0, 0.6048, 0.25], ["Sb", "4c", 0, 0.8946, 0.25], ["N", "4c", 0, 0.2498, 0.25]], "relaxed_in": "r²SCAN", "starting_structure": "a calculated one from the Alexandria database"}, "values": {"magnetic_order": "ferromagnetic", "kind_of_order_is_decided_in_this_method": true, "net_moment_μB_per_formula_unit": 1.61, "magnetisation_T": 0.13, "site_moments_μB": {"Sc1": 0.25, "Sc2": 0.23, "Sc3": 0.17, "Sn": -0.05, "Sb": -0.04, "N": -0.04}, "spin_polarisation_at_fermi_level_percent": 27, "with_spin_orbit": {"sizes_of_spin_moments_μB": {"Sc": 0.22}, "net_spin_moment_μB_per_formula_unit": 1.73}, "without_it_on_the_same_k_points": {"sizes_of_spin_moments_μB": {"Sc": 0.22}, "net_spin_moment_μB_per_formula_unit": 1.73}, "list_of_orders": [{"order": "parallel spins", "energy_meV_per_magnetic_atom": 0}, {"order": "no moments", "energy_meV_per_magnetic_atom": 17.7}]}, "ground_state": {"method": "r²SCAN", "program": "dft", "energy_above_hull_meV_per_atom": 33}, "notes_on_the_results": {"notes": ["By their coarse meshes of k-points, the list's energies can be several meV off.", "The pairs that N bridges at over 140° are Sc–N–Sc at 4.35 Å (180°) and 4.69 Å (180°). DFT often gives a metal weak moments that the real one lacks, so this one's may not be real.", "This is the lowest state found from eight collinear starts. The list's distances and energies, per Sc, are from rougher runs with fewer k-points, on the structure relaxed from parallel spins. With the two compared states relaxed and with the full k-points, the best other state lies 14.0 meV per Sc higher."]}}